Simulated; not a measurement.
{"formula": "CeO2", "space_group": "Fm-3m", "property": "the optical frequencies, with the atoms that move in each", "method": {"name": "lattice dynamics at Γ, starting from the crystal as relaxed in PBE", "program": "our DFT code", "run_in": "PBE", "as_run": ["Our DFT code calculated the vibrations at Γ by perturbation theory in PBE, for the relaxed crystal."], "in_general": "The harmonic frequencies at the zone centre of the primitive cell are calculated in the ground state's own method and magnetic order, for a metal or an insulator. They leave out the longitudinal shift, anharmonicity and the rest of the zone, so they can't show that a crystal is stable. Against 15 or more crystals' measurements, r²SCAN's and HSE06's highest frequency was typically 2 or 3% off, more if soft. Our DFT code gives the force constants, or VASP the forces on displaced atoms, from which our own scripts take them. The scripts impose the crystal's symmetry and the acoustic sum rule, and find the modes."}, "notes": ["Our DFT code calculated the vibrations at Γ by perturbation theory in PBE, for the relaxed crystal."], "structure": {"cell": {"a": 5.464}, "sites": [["Ce", "4a", 0, 0, 0], ["O", "8c", 0.25, 0.25, 0.25]], "relaxed_in": "PBE", "starting_structure": "a measured one from the Crystallography Open Database"}, "values": {"lowest_optical_vibration_at_Γ_in_cm⁻¹": 254, "highest_vibration_at_Γ_without_the_longitudinal_shift_in_cm⁻¹": 417}, "notes_on_the_results": {"notes": ["Optical vibrations at Γ in cm⁻¹, each with the element that has the largest share of its kinetic energy: 254 (×3, 81% O), 417 (×3, 100% O). In a polar crystal these are the transverse frequencies.", "Each element's frequency in cm⁻¹, if one of its atoms moved in every primitive cell, all in step, with the other atoms held, as a root mean square over sites and directions: Ce 109 and O 337. That leaves out the forces between an atom and its own copies, the nearest 3.9 Å away, so an atom that moved alone could be far faster. The root mean square of all the frequencies at Γ, with the three acoustic ones as zero, is 282 cm⁻¹."]}, "run_times": {"this_calculation": ["Our DFT code, PBE DFPT Γ-point phonons with their ground state (3 atoms, 7×7×7 k-mesh): 9 s on 4 vCPUs (Intel Xeon)."]}}